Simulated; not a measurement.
{"formula": "KAg2GaF6", "space_group": "P2_1/c", "property": "electric field gradients and quadrupole couplings", "method": {"name": "r²SCAN", "program": "dft", "known_error": "In our tests on 74 crystals, 83 quadrupole couplings of various elements lay typically 10% from the measured ones, and within 25% four times in five, though small ones can be far off."}, "notes": ["The gradients are for atoms at rest. Vzz is the tensor's principal value of largest size. A coupling is the size of eQVzz/h, for the isotope's tabulated quadrupole moment Q (Stone, IAEA, INDC(NDS)-0833, 2021). A site's number counts its element's sites in the structure's order.", "The remaining notes are on the crystal's structure and ground state.", "r²SCAN puts Cu's and Ag's filled d levels too high, so such a compound's gap is typically 1 to 2 eV too narrow, and can close."], "caution": "Some of these results are doubtful; see the notes after them.", "structure": {"cell": {"a": 5.789, "b": 6.153, "c": 9.985, "beta": 124.43}, "sites": [["K", "2a", 0, 0, 0], ["Ag", "4e", 0.2226, 0.0464, 0.739], ["Ga", "2d", 0.5, 0, 0.5], ["F", "4e", 0.1927, 0.1588, 0.4637], ["F", "4e", 0.2565, 0.745, 0.8995], ["F", "4e", 0.418, 0.0965, 0.2958]], "relaxed_in": "r²SCAN", "starting_structure": "a calculated one from the Alexandria database"}, "values": {"sites": {"K": {"Vzz_1e21_V_per_m2": -2.56, "asymmetry": 0.48, "isotope": "39K", "quadrupole_coupling_size_MHz": 3.73, "highest_NQR_line_MHz": 1.94}, "Ag": {"Vzz_1e21_V_per_m2": -4.64, "asymmetry": 0.79}, "Ga": {"Vzz_1e21_V_per_m2": -1.93, "asymmetry": 0.38, "Vzz_axis": "towards a neighbouring F", "isotope": "69Ga", "quadrupole_coupling_size_MHz": 7.97, "highest_NQR_line_MHz": 4.08}, "F1": {"Vzz_1e21_V_per_m2": 7.24, "asymmetry": 0.1}, "F2": {"Vzz_1e21_V_per_m2": 8.42, "asymmetry": 0.37}, "F3": {"Vzz_1e21_V_per_m2": 6.53, "asymmetry": 0.9}}}, "ground_state": {"method": "r²SCAN", "program": "dft", "energy_above_hull_meV_per_atom": 17, "magnetic_order": "none"}, "notes_on_the_results": {"notes": ["By Löwdin's projections, Ga's p orbital along the axis of Vzz holds 0.39 electrons, and the two across it 0.38 each on average. These counts move charge from anions to cations, so they compare only between sites with like neighbours, and to about 0.03 electron. In our tests an imbalance of under 0.2 electron followed the gradient poorly.", "Where the asymmetry is near 1, Vzz's sign and axis say little."]}, "run_times": {"this_property": ["r²SCAN single point with electric field gradients (20 atoms, 140 k-points): 10 s on 16 vCPUs (Intel Xeon).", "r²SCAN single point (20 atoms, 140 k-points): 21 s on 16 vCPUs (Intel Xeon).", "Together these used 8.3 vCPU-minutes."]}}